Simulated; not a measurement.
{"formula": "BaSrGa2Si2", "space_group": "P-3m1", "property": "orbital make-up of the electronic states", "method": {"name": "r²SCAN, with Löwdin's projections of the states", "program": "our DFT code", "known_error": "In our tests on 61 crystals, our DFT code and VASP agreed within 0.05 eV on a centre and 1 point on a share nine times in ten, but another choice of orbitals often changes a share by 10 to 60% of itself, and typically moves a centre by 0.1 eV, or by 0.3 for an early metal's d and 0.7 for a metal's p."}, "notes": ["Our DFT code projects the states on free atoms' orbitals, made orthogonal by Löwdin's method, and our own script averages over energy, so counts and shares are approximate.", "A shell's centre is the mean energy of the middle 80% of its filled states, over all its element's atoms, and its marks are the means around their 10% and 90% points. Its count includes its share of the bonds, so a formally empty shell has one too.", "Energies are from the Fermi level, and states are counted down to −17 eV. A shell may have gaps between its marks, so its centre is a mean and needn't be a level. Weight in a distant band can pull a mark far out, and the centre too.", "Densities of states are of both spins, and are converged to about 5%, except beside narrow peaks and in dips. Those at the Fermi level are averaged over about 0.1 eV, so beside a steep edge they take in its tail.", "The rest of the states lies in shells that aren't named, such as most elements' outer s, or in no orbital, as between the atoms. Most metals' empty p shells aren't projected on, so their neighbours' counts and shares take in part of that weight.", "The empty d shells of Ba and Sr are projected on for the shares, and not for the counts.", "The d shells of Ba and Sr are wide enough to take in part of the neighbours' states, so their weight at the Fermi level can be too high.", "These states are calculated without spin–orbit coupling, which would split Ba 5p."], "structure": {"cell": {"a": 4.197, "c": 9.944}, "sites": [["Ba", "1a", 0, 0, 0], ["Sr", "1b", 0, 0, 0.5], ["Ga", "2d", "1/3", "2/3", 0.2546], ["Si", "2d", "1/3", "2/3", 0.7343]], "relaxed_in": "r²SCAN", "starting_structure": "a calculated one from the Alexandria database"}, "values": {"filled_shells": {"Ba 5p": {"electrons_per_atom": 6.0, "centre_eV": -13.83, "lower_mark_eV": -14.1, "upper_mark_eV": -13.0}, "Ga 4s": {"electrons_per_atom": 1.1, "centre_eV": -7.51, "lower_mark_eV": -10.0, "upper_mark_eV": -4.0}, "Ga 4p": {"electrons_per_atom": 2.7, "centre_eV": -3.23, "lower_mark_eV": -8.7, "upper_mark_eV": -0.5}, "Si 3p": {"electrons_per_atom": 3.3, "centre_eV": -3.05, "lower_mark_eV": -7.0, "upper_mark_eV": -1.3}}, "states_at_the_fermi_level_per_eV_per_atom": 0.37, "mean_states_per_eV_per_atom_in_ranges_from_the_fermi_level": {"−1.5 to 0 eV": 0.27, "−0.3 to 0 eV": 0.39, "0 to 0.3 eV": 0.38, "0 to 1.5 eV": 0.42}, "shares_at_the_fermi_level_percent": {"Ba 5d": 30, "Ga 4p": 25, "Sr 4d": 23, "Si 3p": 14, "Ga 4s": 2, "the rest": 6}, "states_at_the_fermi_level_per_eV_per_atom_of_its_element": {"Ba 5d": 0.66, "Sr 4d": 0.51, "Ga 4s": 0.021, "Ga 4p": 0.27, "Si 3p": 0.15}}, "ground_state": {"method": "r²SCAN", "program": "our DFT code", "energy_above_hull_meV_per_atom": 2, "magnetic_order": "none"}, "notes_on_the_results": {"notes": ["Within 1.5 eV of the Fermi level the density of states, per eV and atom and averaged over about 0.1 eV, is highest (0.55) at +1.45 eV. Within 1.5 eV of the Fermi level it is lowest (0.096) at −1.20 eV."]}, "run_times": {"this_property": ["Our DFT code, r²SCAN single point with density of states, 2 runs (6 atoms, 400 k-points, 2,268-point k-mesh for the density of states): 11 to 12 s each on 16 vCPUs (AMD EPYC).", "Of these, the runs added for the analysis of the shells (methods run: r²SCAN) used 2.9 vCPU-minutes.", "Of these, the runs added for the analysis of the Fermi level (methods run: r²SCAN) used 3.2 vCPU-minutes.", "A calculation may also rest on runs that weren't added for it."]}}